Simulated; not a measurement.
{"formula": "Y20Si12C", "space_group": "P2/m", "property": "plasma frequency and Fermi velocity", "method": {"name": "r²SCAN", "program": "The DFT code and BoltzTraP2 26.3.1", "known_error": "In our tests on 28 metals, its plasma frequencies missed the measured ones by 13% in the median and were mostly too high, most of all in the magnets Fe and FeSn, at 1.7 and 2.6 times the measured."}, "notes": ["BoltzTraP2 interpolated the bands from 1505 irreducible k-points. The sums over the Fermi surface are at 300 K, without spin–orbit coupling. The plasma frequency is Drude's, unscreened. All electrons are taken to have one mean free path λ, which isn't calculated. Correlations that make electrons heavier are left out."], "structure": {"cell": {"a": 6.428, "b": 14.641, "c": 8.457, "beta": 90}, "sites": [["Y", "2i", 0, 0.3375, 0], ["Y", "2j", 0.5, 0.3283, 0], ["Y", "2k", 0, 0.1705, 0.5], ["Y", "2l", 0.5, 0.1627, 0.5], ["Y", "2m", 0.226, 0, 0.765], ["Y", "2n", 0.2555, 0.5, 0.2561], ["Y", "4o", 0.2266, 0.1176, 0.1179], ["Y", "4o", 0.252, 0.3785, 0.6214], ["Si", "2m", 0.2382, 0, 0.3992], ["Si", "2n", 0.2597, 0.5, 0.8947], ["Si", "4o", 0.2426, 0.1997, 0.8007], ["Si", "4o", 0.2531, 0.3032, 0.3028], ["C", "1a", 0, 0, 0]], "relaxed_in": "r²SCAN", "starting_structure": "a calculated one from the Materials Project"}, "values": {"plasma_frequency_eV": 1.43, "rms_fermi_velocity_1e5_m_per_s": 1.88, "resistivity_times_mean_free_path_1e-16_ohm_m2": 48.2, "lowest_plasma_frequency_eV": 1.17, "highest_plasma_frequency_eV": 1.77, "resistivity_times_mean_free_path_along_best_axis_1e-16_ohm_m2": 29.3, "resistivity_times_mean_free_path_along_worst_axis_1e-16_ohm_m2": 77.4}, "ground_state": {"method": "r²SCAN", "program": "dft", "energy_above_hull_meV_per_atom": 4, "magnetic_order": "none"}, "notes_on_the_results": {"notes": ["The plasma frequency is 1.77 eV along a, 1.28 along c and 1.17 along b, with a root mean square of 1.43. On their own k-mesh, these sums have 0.53 states per eV and atom at the Fermi level.", "The resistivity times λ is 29.3 × 10⁻¹⁶ Ω m² along a, 65.9 along c and 77.4 along b, with a harmonic mean of 48.2."]}, "run_times": {"this_property": ["r²SCAN single point with band energies, 10 runs (33 atoms, 60 k-points): from 30 s (bands at 38 k-points) to 3.5 min (bands at 568 k-points) on 16 vCPUs (AMD EPYC), summing to 19 min.", "BoltzTraP2, band interpolation and Boltzmann transport, 5 runs (33 atoms, 11 bands): from 2 s (38 irreducible k-points) to 11 s (1,505 irreducible k-points) on 4 vCPUs (Intel Xeon), summing to 22 s.", "Together these used 5.0 vCPU-hours."]}}